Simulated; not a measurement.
{"formula": "SrPd3Ge2", "space_group": "Imma", "property": "relaxed structure and formation energy", "method": {"name": "r²SCAN", "program": "dft", "known_error": "On alloys and other crystals with few anions or none in our tests, it missed measured formation enthalpies by 0.05 eV per atom and volumes by 1.5% on average. Its competing phases and elements may have used any of our builds. Put on one zero, their energies agreed within 0.13 meV per atom in nine of ten, but about one magnetic run in fifty ended in another state."}, "notes": ["A learned potential took the relaxation's first steps, and DFT finished it. No distortion of lower symmetry was looked for, except any that an order of spins or orbitals brings, so the crystal may be unstable against one.", "The hull is built from a list of measured and predicted phases of these elements, in the same method. Most of those were relaxed by a learned potential and then loosely by DFT, which in a few left the potential's cell as it was.", "In our tests the cohesive energies of 22 transition metals missed by 0.4 eV per atom on average, and a compound carries its elements' errors in proportion.", "The states at the Fermi level are averaged over about 0.1 eV.", "A label such as Pd1 counts that element's sites, in the structure's order.", "The formation energy is relative to fcc Sr (ferromagnetic in r²SCAN, unlike the real metal; the moments lower that metal by about 8 meV per Sr atom), fcc Pd (ferromagnetic in r²SCAN, unlike the real metal; the moments lower that metal by about 10 meV per Pd atom) and diamond Ge."], "values": {"formation_energy_eV_per_atom": -0.685, "energy_above_hull_meV_per_atom": 11, "cohesive_energy_eV_per_atom": 4.33, "band_gap_eV": 0.0, "states_at_fermi_level_per_eV_per_atom": 0.41, "unenhanced_sommerfeld_coefficient_mJ_per_K2_per_mol_of_atoms": 0.97, "density_g_per_cm3": 8.18, "volume_Å3_per_atom": 18.67, "magnetic_order": "none", "dimensions_of_bonding": 3, "is_polar": false, "nearest_neighbours_Å": {"Pd–Ge": 2.52, "Sr–Pd": 3.25}, "neighbours": {"Sr": "12 Pd at 3.25 to 3.78 Å, 6 Ge (2 at 3.28, 2 at 3.47 and 2 at 3.53 Å) and 2 Sr at 3.73 Å", "Pd1": "4 Ge at 2.57 Å, 4 Pd at 2.99 Å and 4 Sr (2 at 3.29 and 2 at 3.65 Å)", "Pd2": "4 Ge (2 at 2.52 and 2 at 2.59 Å), 5 Pd (2 at 2.99, 2 at 3.00 and 1 at 3.04 Å) and 4 Sr (2 at 3.25 and 2 at 3.78 Å)", "Ge": "6 Pd (2 at 2.52, 2 at 2.57 and 2 at 2.59 Å), 1 Ge at 2.78 Å and 3 Sr (1 at 3.28, 1 at 3.47 and 1 at 3.53 Å) [1 more Ge at 3.48 Å]"}, "lowest_mixture_of_other_formulas": [{"formula": "SrPd2Ge2", "space_group": "I4/mmm", "share_of_atoms": 0.417, "formation_energy_eV_per_atom": -0.731, "structure_is_from": "the Materials Project"}, {"formula": "SrPd5Ge3", "space_group": "Pnma", "share_of_atoms": 0.375, "formation_energy_eV_per_atom": -0.655, "structure_is_by_analogy": true}, {"formula": "SrPd3Ge", "space_group": "I4_1md", "share_of_atoms": 0.208, "formation_energy_eV_per_atom": -0.696, "structure_is_by_analogy": true}], "energy_above_that_mixture_meV_per_atom": 11}, "structure": {"cell": {"a": 7.412, "b": 10.33, "c": 5.853}, "sites": [["Sr", "4e", 0, 0.25, 0.7136], ["Pd", "4c", 0.25, 0.25, 0.25], ["Pd", "8f", 0.2952, 0, 0], ["Ge", "8h", 0, 0.0815, 0.189]], "relaxed_in": "r²SCAN", "before_relaxation": {"source": "a guess, made by putting other elements into another crystal's structure, and relaxing or resizing it with learned potentials", "space_group": "Imma", "cell": {"a": 7.512, "b": 10.192, "c": 5.856}, "sites": [["Sr", "4e", 0, 0.25, 0.7237], ["Pd", "4c", 0.25, 0.25, 0.25], ["Pd", "8f", 0.2916, 0, 0], ["Ge", "8h", 0, 0.0809, 0.1977]]}}, "notes_on_the_results": {"notes": ["Another structure of this formula, one from Alexandria in space group C2/m, lies 6 meV per atom below the crystal. That structure has a formation energy of −0.690 eV per atom and 18.6 Å³ per atom, and is listed with 18 atoms in its primitive cell. On its own mesh of k-points, that structure's gap is zero in r²SCAN.", "The relaxed crystal is itself among the listed phases, one built by analogy with a form of NaPd₃Si₂.", "No lower state came from starting with parallel spins."]}, "run_times": {"relaxation_and_ground_state": ["The learned potential PET-MAD, first guess at the structure, which DFT may not use (12 atoms): 12 s on 4 vCPUs (AMD EPYC).", "r²SCAN single point, 4 runs (12 atoms): from 12 s (144 k-points, light settings) to 21 s (144 k-points, spin-polarised, light settings) on 4 vCPUs (AMD EPYC), summing to 70 s.", "r²SCAN single point (12 atoms, 540 k-points): 14 s on 16 vCPUs (AMD EPYC).", "r²SCAN relaxation (12 atoms, 192 k-points, 5 steps): 14 s on 16 vCPUs (AMD EPYC).", "r²SCAN single point with band energies (12 atoms, 240 k-points, bands at 188 k-points): 20 s on 16 vCPUs (AMD EPYC).", "Together these used 18 vCPU-minutes."]}}